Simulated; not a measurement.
{"formula": "Cu3N", "space_group": "Pm-3m", "property": "the optical frequencies, with the atoms that move in each", "method": {"name": "lattice dynamics at Γ, starting from the crystal as relaxed in rev-vdW-DF2", "program": "VASP 6.6.1", "run_in": "rev-vdW-DF2", "as_run": ["VASP calculated the vibrations at Γ from displacements in rev-vdW-DF2, for the relaxed crystal."], "in_general": "The harmonic frequencies at the zone centre of the primitive cell are calculated in the ground state's own method and magnetic order, for a metal or an insulator. They leave out the longitudinal shift, anharmonicity and the rest of the zone, so they can't show that a crystal is stable. Against 15 or more crystals' measurements, r²SCAN's and HSE06's highest frequency was typically 2 or 3% off, more if soft. Our DFT code gives the force constants, or VASP the forces on displaced atoms, from which our own scripts take them. The scripts impose the crystal's symmetry and the acoustic sum rule, and find the modes."}, "notes": ["VASP calculated the vibrations at Γ from displacements in rev-vdW-DF2, for the relaxed crystal."], "values": {"lowest_optical_vibration_at_Γ_in_cm⁻¹": 86, "highest_vibration_at_Γ_without_the_longitudinal_shift_in_cm⁻¹": 645}, "structure": {"cell": {"a": 3.809}, "sites": [["Cu", "3c", 0, 0.5, 0.5], ["N", "1b", 0.5, 0.5, 0.5]], "relaxed_in": "rev-vdW-DF2", "starting_structure": "a measured one from the Crystallography Open Database"}, "notes_on_the_results": {"notes": ["Optical vibrations at Γ in cm⁻¹, each with the element that has the largest share of its kinetic energy: 86 (×3, 100% Cu), 148 (×3, 88% Cu), 645 (×3, 81% N). In a polar crystal these are the transverse frequencies.", "Each element's frequency in cm⁻¹, if one of its atoms moved in every primitive cell, all in step, with the other atoms held, as a root mean square over sites and directions: Cu 186 and N 584. That leaves out the forces between an atom and its own copies, the nearest 3.8 Å away, so an atom that moved alone could be far faster. The root mean square of all the frequencies at Γ, with the three acoustic ones as zero, is 334 cm⁻¹."]}, "run_times": {"this_calculation": ["VASP, rev-vdW-DF2 forces in one displaced cell for Γ phonons, 3 runs (4 atoms, 686 k-points): 45 to 50 s each on 16 vCPUs (AMD EPYC), summing to 2.4 min."]}}